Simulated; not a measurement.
{"formula": "CsKTl2Cl4", "space_group": "P2/m", "property": "refractive index and optical absorption", "method": {"name": "r²SCAN+rVV10 by independent particles, moved to HSE06's gap, without excitons, local fields, phonons or spin–orbit coupling", "program": "dft", "known_error": "In our tests on 54 crystals with direct gaps over 1.2 eV, it missed the refractive index measured below the gap by 3% on average, while Abbe numbers were about a quarter too high, and absorption near the edge was often only half the measured."}, "notes": ["If p, d or f levels of Tl form a band edge, spin–orbit coupling mixes them, which can brighten a weak or forbidden transition, though not one that parity forbids, and can shrink the spread between polarisations.", "The onsets share the error of HSE06's gap. In our tests on ten halides of Tl or Pb, HSE06 without spin–orbit coupling missed the measured gap by 0.3 eV on average, either way.", "In our tests on five halides of Tl or Pb, HSE06's gap with the coupling was 0.4 to 1.0 eV narrower than the measured one.", "Coordinates of k are in the reciprocal axes of the conventional cell.", "The remaining notes are on the crystal's structure and ground state.", "Without spin–orbit coupling, the gap in r²SCAN+rVV10 of a halide of Tl or Pb is typically about 10% too narrow.", "With spin–orbit coupling a gap in r²SCAN+rVV10 is usually too narrow, so it needn't be nearer the real one than the gap without."], "caution": "Some of these results are doubtful; see the notes after them.", "structure": {"cell": {"a": 7.915, "b": 4.579, "c": 7.992, "beta": 109.39}, "sites": [["Cs", "1a", 0, 0, 0], ["K", "1f", 0, 0.5, 0.5], ["Tl", "1e", 0.5, 0.5, 0], ["Tl", "1g", 0.5, 0, 0.5], ["Cl", "2m", 0.2512, 0, 0.7379], ["Cl", "2n", 0.261, 0.5, 0.2676]], "relaxed_in": "r²SCAN+rVV10", "starting_structure": "a calculated one from the Alexandria database"}, "values": {"refractive_index_at_long_wavelengths": 1.8, "electronic_permittivity": 3.24, "refractive_index_at_589_nm": 1.84, "birefringence_at_long_wavelengths": 0.006, "birefringence_at_589_nm": 0.007, "abbe_number": 26, "onset_of_direct_absorption_at_1_per_μm_eV": 4.65, "onset_above_band_gap_eV": 0.52, "onset_of_direct_absorption_at_10_per_μm_eV": 5.25, "direct_absorption_at_589_nm_per_μm": 0, "efficiency_of_an_ideal_solar_cell_0.5_μm_thick_by_direct_absorption_percent": 0.0}, "ground_state": {"method": "r²SCAN+rVV10", "program": "dft", "energy_above_hull_meV_per_atom": 49, "magnetic_order": "none"}, "notes_on_the_results": {"notes": ["Every transition is moved up by 0.63 eV, which makes the least direct gap 4.27 eV, as in HSE06. The band gap in HSE06 is 4.13 eV, and without phonons nothing is absorbed between the two.", "The transition across r²SCAN+rVV10's least direct gap, at the zone-boundary point k = (0.5, 0, 0), is weak: its Kane energy 2|p|²/m is 0.51 eV, as a mean over polarisations. The first transition at that point whose mean Kane energy is 1 eV or more lies 1.21 eV higher.", "Direct absorption that is under 1 per μm, but can still matter in a thick piece, begins at the least direct gap of 4.27 eV.", "Some polarisation reaches 1 per μm at 4.36 eV, and at 4.82 eV all of them do, a spread of 0.46 eV. The first polarisation lies perpendicular to the bc plane and the last along b, 90° apart.", "Up to 11 eV, the mean ε₂, smoothed by 0.1 eV, has peaks of 6.0 at 6.5 eV and 2.6 at 9.2 eV.", "Spin–orbit coupling, which is left out, narrows the least direct gap by 0.20 eV, and may move the onsets by as much."]}, "run_times": {"this_property": ["HSE06 single point with band energies (8 atoms, 16 k-points, bands at 3 k-points): 9 s on 16 vCPUs (Intel Xeon).", "r²SCAN+rVV10 single point with independent-particle optics (8 atoms, 54 k-points, 84 bands, k·p interpolation between the k-points): 45 s on 4 vCPUs (Intel Xeon).", "r²SCAN+rVV10 single point with independent-particle optics (8 atoms, 54 k-points, 1 k-point for the optics, 23 empty bands): 20 s on 4 vCPUs (Intel Xeon).", "Together these used 6.7 vCPU-minutes."]}}